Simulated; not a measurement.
{"formula": "La3RhGa3Sn2", "space_group": "P-62m", "property": "Mössbauer parameters", "of": {"nucleus": "119Sn"}, "method": {"name": "r²SCAN", "program": "dft", "known_error": "In our tests its isomer shifts missed 27 measured ones by 0.12 mm/s on average, and its splittings were typically a quarter off, and too large for tin(II)."}, "notes": ["The parameters are for atoms at rest. Velocities are for the γ ray of 23.87 keV. The splitting has the sign of eQVzz, for the excited level's tabulated quadrupole moment Q of −132 mb (Stone, IAEA, INDC(NDS)-0833, 2021).", "The isomer shift is against CaSnO₃ or SnO₂, from the density at the nucleus by a straight line that is fitted to the measured shifts of 27 sites. How well it ranks similar crystals hasn't been tested.", "Spin–orbit coupling is left out, which can move the gradients at and beside Sn. In our tests it moved some heavy elements' by next to nothing, and Bi's in Bi₂Se₃ by over half."], "structure": {"cell": {"a": 7.543, "c": 4.538}, "sites": [["La", "3f", 0.3845, 0, 0], ["Rh", "1a", 0, 0, 0], ["Ga", "3g", 0.7875, 0, 0.5], ["Sn", "2d", "1/3", "2/3", 0.5]], "relaxed_in": "r²SCAN", "starting_structure": "a calculated one from the Alexandria database"}, "values": {"sites": {"Sn": {"isomer_shift_mm_per_s": 2.03, "quadrupole_splitting_mm_per_s": 1.8, "Vzz_1e21_V_per_m2": -21.7, "asymmetry": 0, "Vzz_axis": "along c"}}}, "ground_state": {"method": "r²SCAN", "program": "dft", "energy_above_hull_meV_per_atom": 86, "magnetic_order": "none"}, "notes_on_the_results": {"notes": ["By Löwdin's projections, Sn's valence shell holds 1.32 s and 2.87 p electrons, of which the p orbital along the axis of Vzz holds 1.11 electrons, and the two across it 0.88 each on average. These counts move charge from anions to cations, so they compare only between sites with like neighbours, and to about 0.03 electron. In our tests such counts followed large changes of a gradient, but not always those of about 10%. In a few test crystals an s electron was worth about +3.6 mm/s of shift, and a p electron −0.4."]}, "run_times": {"this_property": ["r²SCAN single point with electric field gradients (9 atoms, 2,178 k-points): 31 s on 16 vCPUs (Intel Xeon).", "r²SCAN single point with electric field gradients (9 atoms, 1,134 k-points): 81 s on 4 vCPUs (Intel Xeon).", "r²SCAN single point (9 atoms, 539 k-points): 85 s on 4 vCPUs (Intel Xeon).", "Together these used 19 vCPU-minutes."]}}